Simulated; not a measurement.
{"material": "amorphous La₀.₉Zr₀.₁O₁.₅₅ on In₂AsP", "family": "amorphous insulators on silicon, germanium and other cubic channels", "design": {"channel": "In2AsP", "host": "La", "guest": "Zr", "share": 0.1, "nitrogen": 0}, "what": "one cell of amorphous La₀.₉Zr₀.₁O₁.₅₅", "formula": "La32Zr4O56", "method": "Quenched from the melt with the learned potential PET-MAD, which also gave the vibrations, and relaxed with its cell in r²SCAN (our DFT code). The gap with vibrations is from one snapshot, so its difference from the gap at rest is noisy. A gap is at Γ. It passes over one filled level for every 20 anions, and up to as many empty ones that are spread over fewer than ten atoms. The optical permittivity is from r²SCAN in VASP.", "check_against_measurements": {"summary": "This method failed its check, against internal photoemission from one group on 12 channels and photoemission from seven groups on silicon. Between channels, a change in the insulator's conduction edge over the channel's valence edge was 0.68 eV off (root mean square), where 0.5 was allowed and predicting no change gives 0.70. A change of insulator was 0.69 eV off for electrons, against 0.64, and 0.87 for holes, against 0.92. Without silica, both were about twice as far off as predicting no change. Against internal photoemission, the conduction edges of insulators other than silica lay 0.5 eV too low on silicon, on average, and 0.5 eV too high on germanium. Barriers for holes were 0.7 eV too high on average, and Al₂O₃'s and HfO₂'s on silicon 0.9 to 2.3 eV too high. Nine of the alloy channels weren't compared, SiGe among them. The channel's gap, which the barrier for electrons subtracts, is unchecked, as are the density, the permittivity and the bonds.", "properties": {}}, "caveats": ["By our own rule, a cell is partly crystallised if its cations' strongest Bragg peak is over half a perfect crystal's. Glassy ones have 0.15 to 0.4 of it, and some lie between.", "The hybrid's gaps of these glasses can miss those of real films by about 2 eV either way. Silica's is 9.9 eV against a measured 8.9 (Afanas'ev and Stesmans, 2000)."], "quench_ps": 13.8, "partly_crystallised": true, "density_g_cm3": 5.951, "optical_permittivity_zz": 4.222, "gap_ev": {"r2scan": 3.752, "hse06": 4.738, "dielectric_dependent_pbe0": 5.368, "dielectric_dependent_pbe0_with_vibrations": 4.884}, "cations": {"La": {"anions_around": 6.281, "median_bond_angstrom": 2.448}, "Zr": {"anions_around": 5.75, "median_bond_angstrom": 2.091}}, "largest_force_left_ev_angstrom": 0.03, "structure_from_learned_potential": {"lattice_angstrom": [[11.616, 0.0, 0.0], [0.0, 11.616, 0.0], [0.0, 0.0, 11.616]], "sites_fractional": [["La", 0.9243, 0.0211, 0.552], ["Zr", 0.1696, 0.4678, 0.7877], ["La", 0.3982, 0.4696, 0.9927], ["La", 0.5043, 0.3023, 0.7455], ["O", 0.9677, 0.4956, 0.513], ["La", 0.9698, 0.6499, 0.6651], ["La", 0.5878, 0.225, 0.087], ["La", 0.8389, 0.2378, 0.2689], ["O", 0.2028, 0.3737, 0.9303], ["La", 0.8119, 0.4182, 0.9135], ["O", 0.8664, 0.29, 0.7632], ["O", 0.4452, 0.1497, 0.6], ["La", 0.9114, 0.3164, 0.5698], ["Zr", 0.5689, 0.9282, 0.9462], ["O", 0.6764, 0.2717, 0.9062], ["O", 0.5553, 0.4962, 0.7037], ["O", 0.7269, 0.947, 0.8745], ["La", 0.731, 0.7958, 0.52], ["O", 0.0965, 0.341, 0.6937], ["O", 0.2831, 0.1011, 0.2039], ["La", 0.2446, 0.2174, 0.6122], ["O", 0.4832, 0.4997, 0.4512], ["La", 0.4709, 0.937, 0.661], ["O", 0.6641, 0.9841, 0.594], ["O", 0.9452, 0.3229, 0.0071], ["Zr", 0.8936, 0.8802, 0.826], ["Zr", 0.0054, 0.851, 0.3307], ["O", 0.8294, 0.7106, 0.8497], ["La", 0.6098, 0.1448, 0.4755], ["La", 0.2555, 0.78, 0.8664], ["O", 0.4408, 0.2856, 0.9476], ["La", 0.7275, 0.13, 0.7774], ["O", 0.0281, 0.2719, 0.2772], ["La", 0.1098, 0.355, 0.1154], ["O", 0.7934, 0.4012, 0.378], ["O", 0.0779, 0.5222, 0.2591], ["La", 0.2202, 0.8107, 0.4989], ["La", 0.3843, 0.5866, 0.6411], ["O", 0.6637, 0.2824, 0.6116], ["La", 0.64, 0.6671, 0.7888], ["O", 0.3288, 0.3903, 0.69], ["O", 0.4926, 0.8148, 0.8421], ["O", 0.9361, 0.7563, 0.2018], ["O", 0.0293, 0.7169, 0.4411], ["O", 0.8832, 0.8401, 0.6478], ["O", 0.5451, 0.7386, 0.5939], ["O", 0.9187, 0.0484, 0.7665], ["O", 0.2956, 0.9239, 0.0089], ["O", 0.052, 0.177, 0.5338], ["O", 0.2217, 0.122, 0.7857], ["La", 0.3196, 0.1243, 0.9575], ["La", 0.7954, 0.9268, 0.1578], ["O", 0.3988, 0.8872, 0.4188], ["La", 0.1416, 0.1293, 0.343], ["O", 0.013, 0.5347, 0.8387], ["O", 0.6059, 0.555, 0.9457], ["O", 0.2926, 0.4524, 0.1622], ["O", 0.5368, 0.4283, 0.1467], ["O", 0.8434, 0.8997, 0.3854], ["O", 0.2538, 0.3046, 0.4169], ["O", 0.171, 0.5832, 0.6387], ["La", 0.4849, 0.6993, 0.3866], ["O", 0.5573, 0.2246, 0.3003], ["O", 0.8167, 0.1595, 0.4504], ["O", 0.7498, 0.1135, 0.1394], ["O", 0.3107, 0.5841, 0.8376], ["O", 0.1545, 0.7066, 0.0313], ["O", 0.5023, 0.0388, 0.0686], ["O", 0.7692, 0.6186, 0.623], ["O", 0.825, 0.5465, 0.105], ["O", 0.2878, 0.6369, 0.4172], ["La", 0.3845, 0.9384, 0.2087], ["La", 0.1036, 0.952, 0.08], ["O", 0.6433, 0.8216, 0.0719], ["O", 0.9262, 0.8902, 0.0027], ["O", 0.0529, 0.8015, 0.8198], ["La", 0.8919, 0.5715, 0.3157], ["O", 0.3108, 0.8083, 0.6711], ["La", 0.6665, 0.4785, 0.5216], ["La", 0.1533, 0.4829, 0.453], ["La", 0.2286, 0.6528, 0.2046], ["La", 0.0383, 0.2045, 0.8489], ["O", 0.9913, 0.0123, 0.2353], ["O", 0.0887, 0.9564, 0.4586], ["O", 0.1237, 0.1407, 0.0192], ["O", 0.5241, 0.0592, 0.8262], ["La", 0.9621, 0.6726, 0.0033], ["O", 0.4304, 0.7083, 0.1962], ["O", 0.1798, 0.8512, 0.2577], ["La", 0.6342, 0.6134, 0.1286], ["La", 0.4192, 0.3693, 0.3072], ["O", 0.6892, 0.6548, 0.362]]}, "structure_after_r2scan": {"lattice_angstrom": [[12.677, -0.098, 0.072], [-0.098, 11.296, -0.134], [0.072, -0.134, 11.121]], "sites_fractional": [["La", 0.9079, 0.0112, 0.5484], ["Zr", 0.1782, 0.4871, 0.7989], ["La", 0.3767, 0.4838, 0.01], ["La", 0.5632, 0.3589, 0.7996], ["O", 0.9765, 0.4944, 0.5142], ["La", 0.964, 0.6466, 0.6689], ["La", 0.5841, 0.1855, 0.0959], ["La", 0.8663, 0.2149, 0.2544], ["O", 0.2189, 0.3743, 0.9336], ["La", 0.8329, 0.3925, 0.94], ["O", 0.8866, 0.2952, 0.7647], ["O", 0.4669, 0.1277, 0.5713], ["La", 0.8775, 0.3261, 0.559], ["Zr", 0.5759, 0.9045, 0.9455], ["O", 0.6918, 0.2498, 0.925], ["O", 0.5741, 0.5281, 0.6904], ["O", 0.7296, 0.9206, 0.8752], ["La", 0.7199, 0.7873, 0.5049], ["O", 0.1605, 0.3616, 0.6702], ["O", 0.2282, 0.1346, 0.1915], ["La", 0.3282, 0.2511, 0.6259], ["O", 0.4656, 0.4927, 0.4628], ["La", 0.4795, 0.9326, 0.6433], ["O", 0.6648, 0.9843, 0.5813], ["O", 0.927, 0.2966, 0.0753], ["Zr", 0.892, 0.8782, 0.8311], ["Zr", 0.0109, 0.8474, 0.3324], ["O", 0.8516, 0.6878, 0.8498], ["La", 0.6228, 0.1532, 0.461], ["La", 0.2251, 0.8001, 0.8564], ["O", 0.4504, 0.2944, 0.9897], ["La", 0.7236, 0.1089, 0.772], ["O", 0.0375, 0.3015, 0.3166], ["La", 0.111, 0.3337, 0.1135], ["O", 0.7922, 0.3939, 0.3672], ["O", 0.0517, 0.5294, 0.1619], ["La", 0.2214, 0.8055, 0.5028], ["La", 0.4095, 0.6062, 0.6581], ["O", 0.6686, 0.2919, 0.6196], ["La", 0.6777, 0.665, 0.7906], ["O", 0.3867, 0.4111, 0.7453], ["O", 0.5196, 0.7839, 0.8327], ["O", 0.9313, 0.7493, 0.2058], ["O", 0.0635, 0.6909, 0.3958], ["O", 0.861, 0.8275, 0.6499], ["O", 0.5386, 0.744, 0.556], ["O", 0.9091, 0.044, 0.7679], ["O", 0.2706, 0.9554, 0.9932], ["O", 0.0185, 0.1816, 0.5627], ["O", 0.245, 0.127, 0.7538], ["La", 0.3001, 0.1524, 0.9489], ["La", 0.7966, 0.9009, 0.1649], ["O", 0.3765, 0.8802, 0.4085], ["La", 0.1308, 0.1411, 0.3772], ["O", 0.0299, 0.5207, 0.8488], ["O", 0.6494, 0.5081, 0.9237], ["O", 0.2695, 0.453, 0.1765], ["O", 0.493, 0.5131, 0.1853], ["O", 0.8513, 0.8782, 0.3849], ["O", 0.2582, 0.2965, 0.4379], ["O", 0.1669, 0.6073, 0.6512], ["La", 0.4596, 0.6873, 0.3507], ["O", 0.5364, 0.239, 0.2928], ["O", 0.8115, 0.1558, 0.4552], ["O", 0.7297, 0.0879, 0.1838], ["O", 0.2943, 0.607, 0.863], ["O", 0.1351, 0.7518, 0.0362], ["O", 0.4979, 0.0031, 0.079], ["O", 0.7718, 0.6043, 0.5984], ["O", 0.825, 0.5385, 0.108], ["O", 0.2858, 0.6288, 0.415], ["La", 0.3475, 0.9442, 0.2031], ["La", 0.0916, 0.9782, 0.0778], ["O", 0.6521, 0.7959, 0.0705], ["O", 0.9244, 0.8941, 0.0105], ["O", 0.0422, 0.8116, 0.8008], ["La", 0.9141, 0.5453, 0.3001], ["O", 0.3258, 0.8116, 0.6732], ["La", 0.6493, 0.4846, 0.4912], ["La", 0.1522, 0.472, 0.4814], ["La", 0.1978, 0.6588, 0.2084], ["La", 0.0573, 0.1951, 0.7729], ["O", 0.9846, 0.0295, 0.2537], ["O", 0.0716, 0.9381, 0.4831], ["O", 0.1117, 0.1491, 0.969], ["O", 0.5514, 0.0428, 0.8309], ["La", 0.9733, 0.6634, 0.0116], ["O", 0.3674, 0.7432, 0.1765], ["O", 0.1641, 0.8759, 0.2612], ["La", 0.6539, 0.5972, 0.1291], ["La", 0.3976, 0.37, 0.3066], ["O", 0.6657, 0.6524, 0.3429]]}, "run_times": ["r²SCAN and HSE06 on the channel's crystal in our DFT code (8 atoms): 118 s on 16 vCPUs (AMD EPYC).", "melt, quench and vibrations of the glass with PET-MAD, 6 runs (92 atoms): 1,346 to 2,226 s each on 4 vCPUs (AMD EPYC).", "r²SCAN relaxation of the glass in our DFT code, 6 runs (92 atoms): 296 to 988 s each on 16 vCPUs (AMD EPYC, Intel Xeon).", "levels of the glass in our DFT code, once with HSE06 and twice with dielectric-dependent PBE0, 6 runs (92 atoms): 270 to 587 s each on 16 vCPUs (AMD EPYC, Intel Xeon).", "melt and quench of the insulator on the channel with PET-MAD, 10 runs (230 atoms): 666 to 1,127 s each on 16 vCPUs (AMD EPYC, Intel Xeon).", "r²SCAN relaxation of the stack in our DFT code, 10 runs (230 atoms): 322 to 1,044 s each on 16 vCPUs (AMD EPYC, Intel Xeon)."]}